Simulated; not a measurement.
{"formula": "ErFeO3", "space_group": "Pnma", "property": "relaxed structure and ground state", "method": {"name": "HSEsol", "program": "our DFT code", "in_general": "The crystal is relaxed with density functional theory in our DFT code, a plane-wave PAW code, using HSEsol, a hybrid of PBEsol with a quarter of exact exchange at short range, with spin. DFT starts from a learned potential's guess (PET-MAD or PET-OMat) where that lies near the starting structure, and from the starting structure too where the guess goes far. A few collinear magnetic orders are tried wherever a moment survives, and the relaxation keeps the starting symmetry unless such an order lowers it. All this is at 0 K, for perfectly ordered crystals, without zero-point energy, spin–orbit coupling, a Hubbard U or long-range dispersion forces. Here r²SCAN relaxes each crystal first and searches its magnetic orders. HSEsol then relaxes it again on a coarser k-mesh, and its energy is corrected to the usual mesh by the change that r²SCAN shows between the two. In HSE06, where we tested it, that leaves an error of about 2 meV per atom in an insulator, and up to 20 in a metal. Where both functionals give a crystal no moments and a gap of over 0.15 eV, and r²SCAN shows that the coarser mesh displaces its structure, that is corrected in the same way.", "caveats": ["Holding 4f in the core can leave false steps in formation energy against La and Lu, which keep it in the valence. We haven't measured them in HSEsol. A frozen 4f shell overstates the lanthanides' contraction. In our r²SCAN tests against measured cells, insulators' volumes were typically 2% too large with Pr or Nd and 1 to 2% too small with Dy to Tm, against 0.5% too large with Y, La or Lu.", "HSEsol keeps HSE06's screening length, which HSE06's authors chose partly by its agreement with 13 solids' measured band gaps, and this crystal may have been among them.", "Our PAW files hold the 4f electrons of Er in the core, as those of a trivalent ion, so its 4f moments and levels are left out unless a method treats that shell by name."]}, "notes": ["Er is calculated as trivalent, with its 4f electrons held in the core, so their moment and levels are left out. Its PAW file is pslibrary's, regenerated by Quantum ESPRESSO 7.5's atomic code with an added f projector that was set by agreement with VASP.", "Holding 4f in the core can leave false steps in formation energy against La and Lu, which keep it in the valence. We haven't measured them in HSEsol. A frozen 4f shell overstates the lanthanides' contraction. In our r²SCAN tests against measured cells, insulators' volumes were typically 2% too large with Pr or Nd and 1 to 2% too small with Dy to Tm, against 0.5% too large with Y, La or Lu."], "values": {"volume_Å3_per_atom": 10.73, "density_g_per_cm3": 8.39, "band_gap_eV": 3.54, "least_direct_gap_eV": 3.54, "magnetic_order_without_4f_moments": "antiferromagnetic", "net_spin_moment_without_4f_moments_μB_per_formula_unit": 0.0, "largest_atomic_spin_moment_without_4f_moments_μB": 3.94}, "structure": {"cell": {"a": 5.521, "b": 7.502, "c": 5.18}, "sites": [["Er", "4c", 0.0718, 0.25, 0.4788], ["Fe", "4a", 0, 0, 0], ["O", "4c", 0.4569, 0.25, 0.6177], ["O", "8d", 0.1946, 0.5603, 0.6914]], "relaxed_in": "HSEsol", "starting_structure": "a measured one from the Crystallography Open Database", "before_relaxation": {"space_group": "Pnma", "cell": {"a": 5.582, "b": 7.591, "c": 5.263}, "sites": [["Er", "4c", 0.0691, 0.25, 0.4815], ["Fe", "4a", 0, 0, 0], ["O", "4c", 0.4594, 0.25, 0.6137], ["O", "8d", 0.1941, 0.5573, 0.691]]}}, "measured": ["Measured at an unlisted temperature: a = 5.582 Å, b = 7.591 Å and c = 5.263 Å (Marezio et al., Acta Crystallographica B 26, 2008, 1970; COD 2107087). The relaxed volume is 3.8% smaller. In the measured cell, the relaxed fractional coordinates put every atom within 0.03 Å of its measured place."], "notes_on_the_results": {"notes": ["Relaxed ErFeO₃: space group Pnma, 20 atoms in the primitive cell, 10.73 Å³ per atom, 8.39 g/cm³", "Neighbours: Er has 8 O at 2.18 to 2.66 Å [1 more O at 3.15 Å]. Fe has 6 O (2 at 1.98, 2 at 1.99 and 2 at 2.01 Å) [FeO₆ octahedron]. O1 has 2 Fe at 1.99 Å and 2 Er at 2.18 and 2.24 Å. O2 has 2 Fe at 1.98 and 2.01 Å (143° apart) and 3 Er (1 at 2.23, 1 at 2.43 and 1 at 2.66 Å). The shortest Er–Fe distance is 3.02 Å, Er–Er 3.64 Å and Fe–Fe 3.75 Å.", "Formation energy: −2.875 eV per atom, from hcp Er (space group P6_3/mmc), ferromagnetic bcc Fe (space group Im-3m) and O₂ molecules.", "Magnetism: antiferromagnetic, with no net moment. Spins are opposed in all of the Fe–Fe pairs at 3.75 Å and in all at 3.79 Å. The spins form alternating (110) layers, 2.2 Å apart. The pairs that O bridges at over 140° are Fe–O–Fe at 3.75 Å (142°) and 3.79 Å (143°), all opposed. The moments within atomic spheres, whose radii are about 0.4 of each atom's shortest bond and so grow with it, are Fe ±3.94 μB. Er's 4f moment is left out, since its 4f electrons are held in the core. r²SCAN searched the magnetic orders from 18 collinear starts, and its best with opposed spins was then relaxed in HSEsol, as were parallel spins. In HSEsol it lies 201 meV per Fe below them. In r²SCAN itself, the best order with opposed spins lies 279 meV per Fe below parallel spins.", "r²SCAN had relaxed the crystal to 10.98 Å³ per atom.", "Band gap (HSEsol): 3.54 eV, direct, at the zone-boundary point k = (0, 0.5, 0.5). On this structure r²SCAN's gap is 1.60 eV, and direct. Here k is in the reciprocal axes of the conventional cell."]}, "run_times": {"this_calculation": ["The learned potential PET-OMat, first guess at the structure, which DFT may not use (20 atoms): 5 s on 4 vCPUs (AMD EPYC).", "Our DFT code, r²SCAN single point, 7 runs (20 atoms): from 14 s (72 k-points, light settings) to 44 s (64 k-points, spin-polarised, light settings) on 4 vCPUs, summing to 3.6 min.", "Our DFT code, r²SCAN single point, 22 runs (spin-polarised): from 6 s (20 atoms, 72 k-points, light settings) to 52 s (40 atoms, 36 k-points, light settings) on 16 vCPUs, summing to 8.0 min.", "Our DFT code, r²SCAN relaxation, 2 runs (20 atoms, spin-polarised): 36 s (54 k-points, 8 steps) and 43 s (90 k-points, 7 steps) on 16 vCPUs (AMD EPYC).", "Our DFT code, HSEsol single point, 5 runs (20 atoms, spin-polarised): from 80 s (32 k-points) to 3.0 min (24 k-points) on 16 vCPUs, summing to 11 min.", "Our DFT code, PBEsol+U single point, 2 runs (20 atoms, 18 k-points, spin-polarised): 13 to 15 s each on 4 vCPUs (Intel Xeon).", "Our DFT code, HSEsol relaxation, 2 runs (20 atoms, 24 k-points, spin-polarised): 5.2 min (6 steps) and 8.9 min (7 steps) on 16 vCPUs (AMD EPYC).", "Our DFT code, r²SCAN single point with band energies, 2 runs (20 atoms, 200 k-points, spin-polarised): 38 s (bands at 5 k-points) and 42 s (bands at 101 k-points) on 16 vCPUs.", "Together these used 9.8 vCPU-hours."]}}